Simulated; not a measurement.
{"formula": "Ag2SnTe2S", "space_group": "Cmc2_1", "property": "point defect", "of": {"defect": "N on Te's site"}, "method": {"name": "r²SCAN+rVV10 supercell at one k-point, searched from several starting structures in PBEsol, corrected for its size, and set against HSE06's band edges", "program": "VASP 6.6.1, with our DFT code for the band edges and the permittivity, and pydefect 0.10.1 for the correction", "known_error": "Twenty-four acceptors' levels were 0.26 eV from measured ones on average, and mostly too deep; formation energies were 0.5 eV off for Schottky and Frenkel pairs, nearly all in halides, and a like calculation of neutral oxygen vacancies was 0.8 eV off."}, "notes": ["Charges from +1 to −1 were calculated, in a supercell of 48 atoms whose images lie 10.3 Å apart. There, at one mean-value k-point, away from Γ, VASP relaxed nine defect structures with PBEsol, and then, with r²SCAN+rVV10, the best at each charge that the defect held. A relaxation stops, often at its first step in the second functional, once it is predicted to gain under 4 meV more in the first or 8 meV in the second, and that gain is counted. One that runs out of steps may have up to 50 meV left. The size correction (after Kumagai and Oba) uses a static permittivity of 12.3 to 13.9 by axis, from our DFT code's perturbation theory with r²SCAN. That functional gives this crystal a direct gap of only 0.28 eV, so the permittivity is a rough one, from a coarse k-mesh that avoids the points of high symmetry.", "The remaining notes are on the crystal's structure and ground state.", "r²SCAN+rVV10 puts Cu's and Ag's filled d levels too high, so such a compound's gap is typically 0.6 to 1.1 eV too narrow, and can close."], "caution": "Some of these results are doubtful; see the notes after them.", "values": {"host_band_gap_eV": 0.59, "stable_charges": [0, -1], "transition_levels": [{"charges": "0/-1", "above_valence_band_eV": 0.28, "below_conduction_band_eV": 0.31}], "formation_energy_with_fermi_level_at_valence_band_top_eV": {"+1": 4.27, "0": 3.7, "-1": 3.98}, "formation_energy_with_fermi_level_in_mid_gap_eV": 3.68, "growth_for_these_energies": {"favours_the_defect": "most", "chemical_potentials_from_elements_at_0_K_eV": {"N": -1.03, "Te": 0.0}, "in_equilibrium_with": ["the phases into which the crystal would decompose, in its place", "N₂ gas at 1000 K and 1 bar", "elemental Te"]}, "unpaired_electrons": {"0": 1, "-1": 0}, "capture_of_a_carrier": {"charge_before": 0, "captures": "electron", "zero_phonon_line_eV": 0.31, "relaxation_energy_eV": 0.12, "mean_phonon_energy_meV": 24, "huang_rhys_factor": null, "classical_barrier_to_nonradiative_capture_eV": 0.08, "emission_peak_if_radiative_eV": 0.2, "emission_width_at_300_K_eV": 0.19}}, "structure": {"cell": {"a": 13.343, "b": 7.507, "c": 7.085}, "sites": [["Ag", "8b", 0.1448, 0.1743, 0], ["Sn", "4a", 0, 0.3425, 0.4975], ["Te", "8b", 0.1694, 0.1762, 0.6142], ["S", "4a", 0, 0.3503, 0.1368]], "relaxed_in": "r²SCAN+rVV10", "starting_structure": "a calculated one from the Alexandria database"}, "ground_state": {"method": "r²SCAN+rVV10", "program": "our DFT code", "energy_above_hull_meV_per_atom": 72, "magnetic_order": "none"}, "notes_on_the_results": {"notes": ["Aligned by the mean electrostatic potential, HSE06's valence-band top lies 0.30 eV below r²SCAN+rVV10's, and its conduction-band bottom 0.14 eV above r²SCAN+rVV10's, whose gap is 0.16 eV with the supercell's settings. These values leave out spin–orbit coupling, which narrows the ground state's gap by 0.04 eV. Unless it is said below, a deep level stays put while those edges move, so its depth changes by that edge's shift.", "At a charge of −1, it has 1 Sn at 1.98 Å and 3 Ag at 2.15 to 2.22 Å, where Te had 1 Sn at 2.71 Å and 3 Ag at 2.75 to 2.84 Å, and lies 0.5 Å off the site, and one Ag atom has moved 1.2 Å towards the defect's site. At a charge of 0, with one unpaired electron and 31% of the atoms' spin on one N and one Ag, it has 1 Sn at 2.00 Å and 3 Ag at 2.15 to 2.18 Å, where Te had 1 Sn at 2.71 Å and 3 Ag at 2.75 to 2.84 Å, and lies 0.4 Å off the site, and 3 Ag atoms have moved 0.9 to 1.1 Å towards the defect's site.", "These energies put the crystal 72 meV per atom above its competing phases of other formulas, so it is taken as level with them, which narrows the chemical potentials' range or fixes them.", "At a charge of 0 the defect can capture an electron from the conduction-band bottom, which frees 0.31 eV. The atoms then move, by 5.4 amu^½ Å in mass-weighted distance, and give 0.12 eV to phonons, so the emission peaks at 0.20 eV. Of that relaxation, 0.03 eV is the correction for the cell's size, mostly for the ions' polarisation beyond it. The motion and its forces are only those within the cell. By the forces that set off that motion, the phonons' mean energy is 24 meV, and so the Huang–Rhys factor is 4.8. That makes the band 0.12 eV wide at half its height in the cold, and 0.19 eV at 300 K. The two states' parabolas cross 0.08 eV up, which is the classical barrier to capture without light. Any error in HSE06's gap passes into these energies. Stiff modes rule the phonons' mean energy, and far softer ones the atoms' motion, so that Huang–Rhys factor can't be trusted. In our tests in GaN, this method's emission peaks were 0.15 to 0.9 eV too low.", "N₂ is taken as no richer than at 1000 K and 1 bar, and all else is at 0 K. No growth is in equilibrium with so unstable a crystal. Its own atoms' chemical potentials are on average 0.07 eV higher than those that are used, and one element's may be many times that, which would shift the formation energies, but not the levels.", "At a charge of +1, where it isn't stable, the last carriers may be the band's own, which only so small a cell holds near the defect. Only the nearest neighbours are listed, so longer bonds may be left out."]}, "run_times": {"this_property": ["Our DFT code, r²SCAN single point, 2 runs (12 atoms): 15 s (36 k-points) and 29 s (120 k-points) on 4 vCPUs (AMD EPYC).", "Our DFT code, r²SCAN single point with band energies (12 atoms, 72 k-points, bands at 85 k-points): 23 s on 16 vCPUs (AMD EPYC).", "Our DFT code, r²SCAN single point with band energies, 2 runs (12 atoms, 72 k-points): 23 s (bands at 4 k-points) and 27 s (bands at 12 k-points) on 4 vCPUs (AMD EPYC).", "Our DFT code, HSE06 single point with band energies, 2 runs (12 atoms, 48 k-points): 3.9 min (bands at 3 k-points) and 4.5 min (bands at 4 k-points) on 16 vCPUs (AMD EPYC).", "Our DFT code, HSE06 single point (12 atoms, 48 k-points): 3.8 min on 16 vCPUs (AMD EPYC).", "Our DFT code, r²SCAN single point with band energies (12 atoms, 64 k-points, bands at 4 k-points): 20 s on 4 vCPUs (AMD EPYC).", "Our DFT code, r²SCAN DFPT permittivity and Born charges with their ground state (12 atoms, 3×3×3 k-mesh): 4.3 min on 16 vCPUs (AMD EPYC).", "Our DFT code, r²SCAN DFPT Γ-point phonons with their ground state (12 atoms, 3×3×3 k-mesh): 34 min on 16 vCPUs (AMD EPYC).", "pydefect, finite-size charge corrections, 11 runs: 2 to 3 s each on 4 vCPUs (AMD EPYC), summing to 32 s.", "Its runs, timed or not, include those on the perfect crystal, and any on an element, but not those behind its hull of competing phases."]}}